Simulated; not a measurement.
{"formula": "CrSnIrO6", "space_group": "P4_2nm", "property": "orbital make-up of the electronic states", "method": {"name": "r²SCAN+U (U = 1 eV on Cr), with Löwdin's projections of the states", "program": "our DFT code", "known_error": "In our tests on eleven compounds of Cr to Ni, VASP's U, which acts on other orbitals than our DFT code's, gave the d states 1 to 9 points more of the valence edge, in one made the lowest empty state another band's, and moved the d states' centre up by up to 0.4 eV and the anion's p down by up to 0.6 in the five where those were compared, while another choice of orbitals often changes a share by 10 to 60% of itself."}, "notes": ["Our DFT code projects the states on free atoms' orbitals, made orthogonal by Löwdin's method, and our own script averages over energy, so counts and shares are approximate.", "A shell's centre is the mean energy of the middle 80% of its filled states, over all its element's atoms, and its marks are the means around their 10% and 90% points. Its count includes its share of the bonds, so a formally empty shell has one too.", "What a shell has below the lowest energy that is counted, as in the 2s bands of N, O and F, is left out, so its count can be short.", "Energies are from the valence-band top, and states are counted down to −12 eV, or −17 for Sn 5s. A shell may have gaps between its marks, so its centre is a mean and needn't be a level. Weight in a distant band can pull a mark far out, and the centre too.", "The U lowers the filled states of the shell that it acts on and raises the empty ones, so these figures depend on its size.", "The shares of the highest filled and the lowest empty state are means over any states that are degenerate with them. Those within 0.3 eV can differ, since a flatter band nearby can outweigh that state.", "The rest of the states lies in shells that aren't named, such as most elements' outer s, or in no orbital, as between the atoms. Most metals' empty p shells aren't projected on, so their neighbours' counts and shares take in part of that weight.", "These states are calculated without spin–orbit coupling, which would split Ir 5d and Sn 5p.", "The remaining notes are on the crystal's structure and ground state.", "The magnetic orders were compared without spin–orbit coupling, which is strong on Ir, and can change which is lowest.", "r²SCAN+U can choose the wrong magnetic order, or give one to a crystal that really has none."], "caution": "The crystal's structure or ground state is in some doubt; see the notes after the results.", "values": {"filled_shells": {"Cr 3d": {"electrons_per_atom": 4.0, "centre_eV": -2.55, "lower_mark_eV": -5.9, "upper_mark_eV": -0.5}, "Sn 5s": {"electrons_per_atom": 0.6, "centre_eV": -7.25, "lower_mark_eV": -8.6, "upper_mark_eV": -2.4}, "Sn 5p": {"electrons_per_atom": 0.8, "centre_eV": -5.22, "lower_mark_eV": -7.2, "upper_mark_eV": -2.0}, "Ir 5d": {"electrons_per_atom": 6.4, "centre_eV": -3.83, "lower_mark_eV": -7.1, "upper_mark_eV": -0.4}, "O 2p": {"electrons_per_atom": 4.9, "centre_eV": -3.84, "lower_mark_eV": -6.9, "upper_mark_eV": -1.3}}, "shares_within_0.3_eV_of_the_valence_band_top_percent": {"O 2p": 49, "Ir 5d": 32, "Cr 3d": 17, "Sn 5p": 1, "the rest": 2}, "shares_within_0.3_eV_of_the_conduction_band_bottom_percent": {"Ir 5d": 49, "O 2p": 38, "Cr 3d": 8, "Sn 5p": 3, "Sn 5s": 1, "the rest": 3}, "shares_of_the_highest_filled_state_percent": {"O 2p": 52, "Cr 3d": 43, "Ir 5d": 3, "the rest": 1}, "shares_of_the_lowest_empty_state_percent": {"Ir 5d": 59, "O 2p": 31, "Sn 5p": 4, "Cr 3d": 3, "the rest": 2}, "other_spins_edge_below_the_valence_band_top_eV": 0.03, "other_spins_edge_above_the_conduction_band_bottom_eV": 2.37, "top_and_bottom_have_opposite_spins": false}, "structure": {"cell": {"a": 4.579, "c": 9.359}, "sites": [["Cr", "2a", 0, 0, 0], ["Sn", "2a", 0, 0, 0.3311], ["Ir", "2a", 0, 0, 0.6648], ["O", "4c", 0.1847, 0.1847, 0.8332], ["O", "4c", 0.1966, 0.1966, 0.5036], ["O", "4c", 0.1998, 0.1998, 0.1601]], "relaxed_in": "r²SCAN+U (U = 1 eV on Cr)", "starting_structure": "a calculated one from the Alexandria database"}, "ground_state": {"method": "r²SCAN+U", "program": "our DFT code", "energy_above_hull_meV_per_atom": 43, "magnetic_order": "ferrimagnetic"}, "notes_on_the_results": {"notes": ["The remaining notes are on the crystal's structure and ground state.", "The electrons with a U may settle in several states, and this is the lowest that a search found in this cell.", "The crystal has moments on Ir, which has no U, and in our tests on such compounds so narrow a gap in r²SCAN+U was typically a seventh of HSE06's."]}, "run_times": {"this_property": ["Our DFT code, r²SCAN+U single point with density of states (18 atoms, 147 k-points, 864-point k-mesh for the density of states, spin-polarised): 63 s on 16 vCPUs (AMD EPYC)."]}}